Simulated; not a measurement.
{"formula": "Sr4V2O4(Se2O5)(SeO3)4", "space_group": "Fdd2", "property": "band gap under pressure", "method": {"name": "r²SCAN, from cells of slightly less and more volume with the shape and atoms relaxed, at 0 K", "program": "dft", "known_error": "In our tests of r²SCAN on nine mostly stiff crystals without moments, the gap's dE/d ln V was on average 1.0 eV from the measured one and its dE/dP 7 meV per GPa, though a soft crystal's error per GPa can be many times that."}, "notes": ["The remaining notes are on the crystal's structure and ground state.", "In our tests on thirteen oxides of pentavalent V, the gap in r²SCAN was from 13% narrower than the measured one to 30% wider, and more often wider."], "caution": "Some of these results are doubtful; see the notes after them.", "structure": {"cell": {"a": 12.15, "b": 25.342, "c": 12.896}, "sites": [["Sr", "16b", 0.1076, 0.2142, 0], ["Sr", "16b", 0.1209, 0.3775, 0.9769], ["V", "16b", 0.1072, 0.1303, 0.2554], ["Se", "16b", 0.0992, 0.0617, 0.9579], ["Se", "16b", 0.1082, 0.4497, 0.7235], ["Se", "16b", 0.1233, 0.0235, 0.507], ["O", "8a", 0, 0, 0.44], ["O", "16b", 0.0156, 0.4236, 0.5312], ["O", "16b", 0.0339, 0.4056, 0.7978], ["O", "16b", 0.0388, 0.2131, 0.5551], ["O", "16b", 0.0474, 0.0524, 0.8367], ["O", "16b", 0.0585, 0.165, 0.1596], ["O", "16b", 0.0696, 0.0504, 0.6146], ["O", "16b", 0.0703, 0.1546, 0.3978], ["O", "16b", 0.0768, 0.2166, 0.802], ["O", "16b", 0.0808, 0.3279, 0.46], ["O", "16b", 0.0871, 0.3706, 0.1891]], "relaxed_in": "r²SCAN", "starting_structure": "a measured one from the Crystallography Open Database"}, "values": {"gap_slope_with_pressure_meV_per_GPa": -17.1, "gap_slope_with_log_volume_eV": 0.52, "least_direct_gap_slope_with_log_volume_eV": 0.31, "hydrostatic_bulk_modulus_GPa": 30.3}, "ground_state": {"method": "r²SCAN", "program": "dft", "energy_above_hull_meV_per_atom": 0, "band_gap_eV": 3.0, "magnetic_order": "none"}, "notes_on_the_results": {"notes": ["With 2% less and more volume (steps of 0.02 in ln V), and the shape and atoms relaxed, the pressure changes by +0.64 and −0.57 GPa, which is a bulk modulus of 30.3 GPa. Each 1% of volume changes a by 0.08%, b by 0.48% and c by 0.44%.", "The r²SCAN gap changes by −14 meV when squeezed and by +7 meV when stretched, so dE/d ln V is 0.52 eV and dE/dP is −17.1 meV per GPa. The two sides differ, so that slope is rough.", "The least direct gap changes by −9 meV when squeezed and by +3 meV when stretched, so its dE/d ln V is 0.31 eV and its dE/dP is −10.1 meV per GPa. The two sides differ, so that slope is rough.", "Its elastic constants didn't settle whether the structure is mechanically stable, and these results are for it with its symmetry kept.", "A slope of under 1 eV in the volume is within the method's error, so even its sign is unsure."]}, "run_times": {"this_property": ["r²SCAN relaxation in a fixed cell, 8 runs (66 atoms, 45 k-points): from 69 s (4 steps) to 4.4 min (8 steps) on 16 vCPUs, summing to 23 min.", "r²SCAN single point with band energies, 3 runs (66 atoms, 9 k-points): from 37 s to 94 s (both of those: bands at 19 k-points) on 16 vCPUs (Intel Xeon), summing to 3.0 min.", "Together these used 6.8 vCPU-hours."]}}